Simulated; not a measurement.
{"formula": "RbH2PO3", "space_group": "P2_1/c", "property": "point defect", "of": {"defect": "interstitial H"}, "method": {"name": "HSE06 supercell at one k-point, with the atoms held where r²SCAN left them after a search in PBEsol, and corrected for its size", "program": "VASP 6.6.1, with our DFT code for the band gap and the permittivities, and pydefect 0.10.1 for the correction", "known_error": "Hydrogen's levels were 0.09 eV from measured ones on average in eight semiconductors, though in wide gaps it came out deep where a shallow state is also seen."}, "notes": ["Only its likeliest places were calculated, so a lower one may have been missed. Only the nearest neighbours are listed, so longer bonds may be left out.", "The remaining notes are on the crystal's structure and ground state.", "The gap in r²SCAN is typically 20 to 30% too narrow, by our tests."], "caution": "Some of these results are doubtful; see the notes after them.", "values": {"host_band_gap_eV": 8.1, "stable_charges": [1, -1], "transition_levels": [{"charges": "+1/-1", "above_valence_band_eV": 4.16, "below_conduction_band_eV": 3.94}]}, "structure": {"cell": {"a": 7.547, "b": 8.695, "c": 12.535, "beta": 102.59}, "sites": [["Rb", "4e", 0.0531, 0.0192, 0.2305], ["Rb", "4e", 0.3992, 0.2408, 0.4875], ["H", "4e", 0.1945, 0.5906, 0.0187], ["H", "4e", 0.2676, 0.5916, 0.5487], ["H", "4e", 0.2357, 0.1505, 0.6931], ["H", "4e", 0.3704, 0.6384, 0.2444], ["P", "4e", 0.0719, 0.715, 0.0027], ["P", "4e", 0.4738, 0.5022, 0.2529], ["O", "4e", -0.0008, 0.7368, 0.1036], ["O", "4e", 0.062, 0.1891, 0.604], ["O", "4e", 0.1943, 0.6436, 0.4815], ["O", "4e", 0.3297, 0.1291, 0.7612], ["O", "4e", 0.395, 0.0052, 0.1374], ["O", "4e", 0.4497, 0.5149, 0.847]], "relaxed_in": "r²SCAN", "starting_structure": "a measured one from the Crystallography Open Database"}, "ground_state": {"method": "r²SCAN", "program": "our DFT code", "energy_above_hull_meV_per_atom": 4, "magnetic_order": "none"}, "notes_on_the_results": {"notes": ["Charges from +1 to −1 were calculated, in a supercell of 112 atoms whose images lie 11.5 Å apart. There, at one mean-value k-point, away from Γ, VASP relaxed about 16 defect structures with PBEsol, and then, with r²SCAN, the best at each charge that the defect held. A relaxation stops, often at its first step in the second functional, once it is predicted to gain under 4 meV more in the first or 8 meV in the second, and that gain is counted. One that runs out of steps may have up to 50 meV left. The size correction (after Kumagai and Oba) uses a static permittivity of 4.7 to 5.6 by axis.", "VASP then ran HSE06 on four of the defect's structures and on the perfect cell, with the atoms held. Those are the states that were stable in r²SCAN or might become so, and the hybrid hasn't tested any other charge. The valence-band top is the perfect cell's highest level, moved by r²SCAN's step from its k-point to the true top, and the gap of 8.1 eV is HSE06's by our DFT code.", "As the Fermi level rises through the gap, the defect's charge goes from +1 to −1. (+1/−1) lies 4.16 eV above the valence-band top and 3.94 eV below the conduction-band bottom. It takes more than one electron at once (negative U), and there the charge 0 lies 0.71 eV higher.", "Counting from the valence-band top, the study from r²SCAN's energies, in the same gap, has (+1/−1) at 4.02 eV.", "At a charge of +1, it has 1 O at 1.02 Å, and one O atom has moved 1.0 Å towards it. At a charge of −1, it has 1 H at 0.75 Å, and one H atom has moved 2.6 Å towards it.", "HSE06 often makes so wide a gap too narrow, by a few tenths of an eV or, in the widest, by over 2 eV, so levels may lie further from one edge or both than is given, and one just inside the true gap may be missed.", "At −1 the search also started from H₂, which this H may form by taking one of the host's protons. Where that left a charge with several likely forms, r²SCAN relaxed each, and chose among them. A lower form that none of the starts leads to isn't ruled out."]}, "run_times": {"this_property": ["Our DFT code, r²SCAN single point (56 atoms, 12 k-points): 10 s on 16 vCPUs (AMD EPYC).", "Our DFT code, HSE06 single point with band energies (56 atoms, 12 k-points, bands at 2 k-points): 3.8 min on 32 vCPUs (AMD EPYC).", "Our DFT code, r²SCAN single point with band energies (56 atoms, 24 k-points, bands at 4 k-points): 12 s on 16 vCPUs (AMD EPYC).", "Our DFT code, r²SCAN DFPT Γ-point phonons, permittivity and Born charges with their ground state (56 atoms, 12 k-points, further k-points of its own for the field's response): 2.8 min on 16 vCPUs (AMD EPYC).", "pydefect, finite-size charge corrections, 22 runs: 2 to 9 s each on 4 vCPUs, summing to 71 s.", "Its runs, timed or not, include those on the perfect crystal, and the semilocal search for the defect's structures."]}}